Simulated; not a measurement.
{"material": "Tl(0001) on Mo₂C(101) (ζ-Fe₂N structure)", "family": "metal films on conducting carbides and nitrides", "design": {"metal": "Tl(0001)", "substrate": "Mo2C(101)"}, "interface": "Tl(0001) on Mo₂C(101) (ζ-Fe₂N structure)", "metal_structure": "hcp", "model": "A clean film on a clean face, at 0 K. It is strained to a common cell with at least six of its atoms to a layer, and never to a smaller one or a multiple of that, even where the two lattices match, so it usually meets the face at many different sites. The work of adhesion is the work to part them, or twice the metal's surface energy if that is less. The contact angle follows from it by the Young–Dupré equation.", "method": "r²SCAN+rVV10 with PAW, in the DFT code. The learned potential PET-MAD searched for the face's reconstruction and the film's placing, and DFT relaxed the lowest that it found, with the ceramic's lower half held and the film's outer layers rigid. There is no dipole correction. The search had left different reconstructions on the slab's top and its underside, and the film was laid on each. The first is the top's, and the second is the underside's, copied to the top. The work is counted from the more stable interface, which is the first, to the lower of the two bare slabs and of the two free films. The structures, the distances and the work before the sides relax are that interface's. The ceramic's surface energy is that of a slab with the lower of those two reconstructions on both sides, by r²SCAN+rVV10, with its own PAW datasets and a smooth cutoff centred on 450 eV. Each material's crystal, the ceramic's surface energy and the metal's were calculated once beforehand, and aren't among this design's timed runs. The crystals are from the DFT code, and a surface energy whose method isn't given above is from the DFT code.", "check_against_measurements": {"summary": "The work of adhesion was compared with published wetting, mostly read at second hand (Samsonov 1980, Xiao 1996, Nicholas 1998, Frage 2002, and others). Nearly all is of liquid drops, whose works were divided by 0.78, the median ratio of the liquids' measured tensions to the calculated surface energies. Only six pairs on these crystals were scored, too few for a verdict. Changes between Ag, Cu, Co and Ni on TiN were 0.89 J/m² off, against 1.68 for predicting none. The one change of substrate was 2.7 J/m² off, against a single doubtful angle for Co on ZrN, so the least change is supported only for a change of metal. On TiN and TiC, Ag, Cu, Co and Sn came out 0.5 to 1.2 J/m² too high. Pairs that reacted in the laboratory or were disputed were left out, though some are allowed here, such as Co on TiC. The angle was not scored, and the height is unchecked. Those six are all on the rock salt structure. Two that were found later, Cu on Mo₂C and Ag on Ti₂SnC, were missed by 0.1 and 0.2 J/m². The second was calculated to wet fully, so its value is just twice silver's surface energy. The other structures are unchecked, as are films of Sb, Bi and compounds.", "properties": {"work of adhesion": {"bar": "missed, with an error in a change of 1.30 J/m² where at most 0.45 was allowed, on 4 independent changes where 8 were needed", "least_change_taken_as_resolved": "1.5 J/m²"}}}, "warnings": ["To fit the cell, the film is strained by over 7% in one direction, far more than a thick film would hold. The work to part is that strained film's, while the metal's surface energy, which sets the contact angle and caps the work of adhesion, is the unstrained one."], "caution": "Some of these results are doubtful; see the notes after them.", "work_of_adhesion_J_per_m2": null, "work_to_part_J_per_m2": 1.75, "work_to_part_before_sides_relax_J_per_m2": 2.34, "work_to_part_by_PET_MAD_J_per_m2": null, "given_back_as_sides_relax_J_per_m2": null, "contact_angle_degrees": null, "metal_surface_energy_J_per_m2": 0.47, "ceramic_surface_energy_mean_of_both_faces_J_per_m2": 3.02, "first_layer_above_highest_ceramic_atom_angstrom": 2.13, "first_layer_to_nearest_ceramic_atom": {"Tl–Mo": {"least_angstrom": 2.89, "mean_angstrom": 3.07, "film_atoms": 13, "film_atoms_near_the_least": 12, "near_means_within_angstrom": 0.35}, "Tl–C": {"least_angstrom": 2.64, "mean_angstrom": 3.09, "film_atoms": 13, "film_atoms_near_the_least": 7, "near_means_within_angstrom": 0.35}}, "in_the_top_angstrom_of_a_cell_of_the_bare_face": "2 C and 4 Mo, for the reconstruction under the film", "area_angstrom2": 127.2, "film_principal_strains": [0.011, -0.082], "angle_as_laid_between_film_shortest_in_plane_bond_and_face_shortest_repeat_degrees": 9.4, "k_mesh": [3, 2, 1], "crystals": ["Mo₂C is indexed in Pbcn, with a = 4.718 Å, b = 6.040 Å, c = 5.197 Å, as DFT relaxed it. It started from the Materials Project's entry mp-1552, which PET-MAD relaxed first."], "structure_relaxed_by_PET_MAD": {"cell_angstrom": [[-7.02, 6.04, 0.0], [-7.02, -12.08, 0.0], [0.0, 0.0, 31.339]], "elements": ["Mo", "Mo", "Mo", "Mo", "Mo", "Mo", "C", "C", "C", "C", "C", "C", "Mo", "Mo", "Mo", "Mo", "Mo", "Mo", "Mo", "Mo", "Mo", "Mo", "Mo", "Mo", "C", "C", "C", "C", "C", "C", "Mo", "Mo", "Mo", "Mo", "Mo", "Mo", "Mo", "Mo", "Mo", "Mo", "Mo", "Mo", "C", "C", "C", "C", "C", "C", "Mo", "Mo", "Mo", "Mo", "Mo", "Mo", "Mo", "Mo", "Mo", "Mo", "Mo", "Mo", "C", "C", "C", "C", "C", "C", "Mo", "Mo", "Mo", "Mo", "Mo", "Mo", "Mo", "Mo", "Mo", "Mo", "Mo", "Mo", "C", "C", "C", "C", "C", "C", "Mo", "Mo", "Mo", "Mo", "Mo", "Mo", "Mo", "Mo", "Mo", "Mo", "Mo", "Mo", "C", "C", "C", "C", "C", "C", "Mo", "Mo", "Mo", "Mo", "Mo", "Mo", "Tl", "Tl", "Tl", "Tl", "Tl", "Tl", "Tl", "Tl", "Tl", "Tl", "Tl", "Tl", "Tl", "Tl", "Tl", "Tl", "Tl", "Tl", "Tl", "Tl", "Tl", "Tl", "Tl", "Tl", "Tl", "Tl", "Tl", "Tl", "Tl", "Tl", "Tl", "Tl", "Tl", "Tl", "Tl", "Tl", "Tl", "Tl", "Tl", "Tl", "Tl", "Tl", "Tl", "Tl", "Tl", "Tl", "Tl", "Tl", "Tl", "Tl", "Tl", "Tl"], "positions_angstrom": [[-6.094, -8.302, 5.5], [-6.094, 3.778, 5.5], [-6.094, -2.262, 5.5], [-13.255, -5.281, 5.655], [-6.236, 0.759, 5.655], [-6.236, -5.281, 5.655], [-8.303, -5.338, 5.688], [-1.283, 0.702, 5.688], [-8.303, 0.702, 5.688], [-11.748, -3.767, 5.515], [-4.729, 2.273, 5.515], [-4.729, -3.767, 5.515], [-10.371, -5.283, 6.053], [-3.352, 0.756, 6.053], [-3.352, -5.283, 6.053], [-10.419, -2.264, 6.266], [-10.419, -8.304, 6.266], [-3.399, -2.264, 6.266], [-8.244, -3.729, 7.119], [-8.244, -9.769, 7.119], [-8.244, 2.31, 7.119], [-8.212, -0.7, 7.238], [-8.212, -6.74, 7.238], [-1.192, -0.7, 7.238], [-4.725, -6.781, 5.513], [-11.745, -6.781, 5.513], [-4.725, -0.741, 5.513], [-6.771, -8.296, 7.381], [-6.771, 3.784, 7.381], [-6.771, -2.256, 7.381], [-5.303, -6.77, 7.677], [-12.323, -6.77, 7.677], [-5.303, -0.73, 7.677], [-12.329, -3.798, 7.677], [-5.309, 2.242, 7.677], [-5.309, -3.798, 7.677], [-10.127, -2.226, 8.815], [-10.127, -8.266, 8.815], [-3.107, -2.226, 8.815], [-10.096, -5.324, 8.804], [-3.076, 0.716, 8.804], [-10.096, 0.716, 8.804], [-12.168, -5.301, 9.147], [-5.149, 0.739, 9.147], [-5.149, -5.301, 9.147], [-8.659, -3.759, 9.147], [-8.659, -9.799, 9.147], [-8.659, 2.281, 9.147], [-7.227, -5.304, 9.407], [-7.227, -11.344, 9.407], [-7.227, 0.736, 9.407], [-7.194, -2.284, 9.443], [-7.194, -8.324, 9.443], [-7.194, 3.756, 9.443], [-12.029, -3.754, 10.596], [-5.019, 2.282, 10.603], [-5.007, -3.753, 10.599], [-4.967, -6.749, 10.633], [-11.99, -6.754, 10.63], [-4.966, -0.706, 10.636], [-7.064, -0.754, 10.879], [-7.063, -6.788, 10.88], [-7.064, 5.283, 10.878], [-10.591, -2.268, 10.92], [-10.597, -8.311, 10.916], [-3.574, -2.264, 10.925], [-9.135, -0.76, 11.169], [-9.134, -6.809, 11.18], [-2.115, -0.759, 11.165], [-9.147, -3.772, 11.173], [-9.15, -9.808, 11.172], [-9.146, 2.274, 11.176], [-6.928, -8.312, 12.338], [-6.951, 3.753, 12.348], [-6.941, -2.278, 12.345], [-6.892, -11.392, 12.42], [-6.908, 0.703, 12.409], [-6.897, -5.333, 12.421], [-8.986, -5.314, 12.656], [-1.969, 0.734, 12.642], [-8.993, 0.746, 12.653], [-12.495, -3.784, 12.668], [-5.488, 2.26, 12.688], [-5.474, -3.774, 12.664], [-11.056, -5.321, 12.878], [-4.04, 0.726, 12.889], [-4.041, -5.31, 12.894], [-10.991, -2.321, 12.984], [-11.02, -8.347, 12.969], [-3.978, -2.306, 12.994], [-8.771, -3.664, 13.931], [-8.727, -9.718, 13.928], [-8.814, 2.376, 13.972], [-8.899, -0.816, 14.034], [-8.914, -6.876, 14.046], [-1.884, -0.816, 14.049], [-10.919, -0.729, 14.401], [-10.927, -6.732, 14.414], [-3.91, -0.694, 14.42], [-7.386, -2.203, 14.492], [-7.379, -8.247, 14.506], [-7.398, 3.826, 14.496], [-5.907, -6.759, 14.509], [-12.942, -6.758, 14.496], [-5.906, -0.706, 14.544], [-6.021, -9.775, 14.625], [-6.102, 2.238, 14.642], [-6.005, -3.714, 14.63], [-15.199, -5.272, 16.416], [-20.746, -2.23, 17.322], [-17.706, -2.981, 15.931], [-17.255, -8.284, 16.516], [-15.097, -11.36, 16.44], [-18.952, -5.503, 17.213], [-18.403, -11.316, 16.761], [-20.621, -8.39, 17.328], [-20.444, -14.142, 17.332], [-17.245, -14.63, 16.394], [-21.947, -11.257, 16.342], [-18.93, -17.32, 16.914], [-23.707, -13.158, 17.913], [-17.585, -6.353, 20.027], [-14.419, -7.71, 20.35], [-18.17, -3.15, 20.15], [-20.253, -8.232, 20.43], [-17.062, -9.594, 19.79], [-20.948, -4.988, 20.031], [-19.655, -11.53, 20.07], [-16.448, -12.89, 19.088], [-22.169, -13.585, 20.483], [-18.887, -14.776, 20.211], [-22.816, -10.261, 19.658], [-21.87, -16.643, 19.403], [-18.736, -17.968, 20.23], [-15.571, -6.467, 23.081], [-19.351, -1.821, 23.081], [-16.111, -3.214, 23.081], [-18.271, -8.325, 23.081], [-15.031, -9.719, 23.081], [-18.811, -5.073, 23.081], [-17.731, -11.577, 23.081], [-21.511, -6.931, 23.081], [-20.431, -13.436, 23.081], [-17.191, -14.83, 23.081], [-20.971, -10.184, 23.081], [-19.891, -16.688, 23.081], [-23.671, -12.042, 23.081], [-16.831, -4.918, 25.839], [-13.591, -6.312, 25.839], [-17.371, -1.666, 25.839], [-19.531, -6.776, 25.839], [-16.291, -8.17, 25.839], [-20.071, -3.524, 25.839], [-18.991, -10.029, 25.839], [-15.751, -11.422, 25.839], [-21.691, -11.887, 25.839], [-18.451, -13.281, 25.839], [-22.231, -8.635, 25.839], [-21.151, -15.139, 25.839], [-17.911, -16.533, 25.839]]}, "structure_relaxed_by_DFT": {"cell_angstrom": [[-7.02, 6.04, 0.0], [-7.02, -12.08, 0.0], [0.0, 0.0, 31.339]], "elements": ["Mo", "Mo", "Mo", "Mo", "Mo", "Mo", "C", "C", "C", "C", "C", "C", "Mo", "Mo", "Mo", "Mo", "Mo", "Mo", "Mo", "Mo", "Mo", "Mo", "Mo", "Mo", "C", "C", "C", "C", "C", "C", "Mo", "Mo", "Mo", "Mo", "Mo", "Mo", "Mo", "Mo", "Mo", "Mo", "Mo", "Mo", "C", "C", "C", "C", "C", "C", "Mo", "Mo", "Mo", "Mo", "Mo", "Mo", "Mo", "Mo", "Mo", "Mo", "Mo", "Mo", "C", "C", "C", "C", "C", "C", "Mo", "Mo", "Mo", "Mo", "Mo", "Mo", "Mo", "Mo", "Mo", "Mo", "Mo", "Mo", "C", "C", "C", "C", "C", "C", "Mo", "Mo", "Mo", "Mo", "Mo", "Mo", "Mo", "Mo", "Mo", "Mo", "Mo", "Mo", "C", "C", "C", "C", "C", "C", "Mo", "Mo", "Mo", "Mo", "Mo", "Mo", "Tl", "Tl", "Tl", "Tl", "Tl", "Tl", "Tl", "Tl", "Tl", "Tl", "Tl", "Tl", "Tl", "Tl", "Tl", "Tl", "Tl", "Tl", "Tl", "Tl", "Tl", "Tl", "Tl", "Tl", "Tl", "Tl", "Tl", "Tl", "Tl", "Tl", "Tl", "Tl", "Tl", "Tl", "Tl", "Tl", "Tl", "Tl", "Tl", "Tl", "Tl", "Tl", "Tl", "Tl", "Tl", "Tl", "Tl", "Tl", "Tl", "Tl", "Tl", "Tl"], "positions_angstrom": [[-6.094, -8.302, 5.5], [-6.094, 3.778, 5.5], [-6.094, -2.262, 5.5], [-13.255, -5.281, 5.655], [-6.236, 0.759, 5.655], [-6.236, -5.281, 5.655], [-8.303, -5.338, 5.688], [-1.283, 0.702, 5.688], [-8.303, 0.702, 5.688], [-11.748, -3.767, 5.515], [-4.729, 2.273, 5.515], [-4.729, -3.767, 5.515], [-10.371, -5.283, 6.053], [-3.352, 0.756, 6.053], [-3.352, -5.283, 6.053], [-10.419, -2.264, 6.266], [-10.419, -8.304, 6.266], [-3.399, -2.264, 6.266], [-8.244, -3.729, 7.119], [-8.244, -9.769, 7.119], [-8.244, 2.31, 7.119], [-8.212, -0.7, 7.238], [-8.212, -6.74, 7.238], [-1.192, -0.7, 7.238], [-4.725, -6.781, 5.513], [-11.745, -6.781, 5.513], [-4.725, -0.741, 5.513], [-6.771, -8.296, 7.381], [-6.771, 3.784, 7.381], [-6.771, -2.256, 7.381], [-5.303, -6.77, 7.677], [-12.323, -6.77, 7.677], [-5.303, -0.73, 7.677], [-12.329, -3.798, 7.677], [-5.309, 2.242, 7.677], [-5.309, -3.798, 7.677], [-10.127, -2.226, 8.815], [-10.127, -8.266, 8.815], [-3.107, -2.226, 8.815], [-10.096, -5.324, 8.804], [-3.076, 0.716, 8.804], [-10.096, 0.716, 8.804], [-12.168, -5.301, 9.147], [-5.149, 0.739, 9.147], [-5.149, -5.301, 9.147], [-8.659, -3.759, 9.147], [-8.659, -9.799, 9.147], [-8.659, 2.281, 9.147], [-7.227, -5.304, 9.407], [-7.227, -11.344, 9.407], [-7.227, 0.736, 9.407], [-7.194, -2.284, 9.443], [-7.194, -8.324, 9.443], [-7.194, 3.756, 9.443], [-12.055, -3.741, 10.593], [-5.034, 2.298, 10.586], [-5.022, -3.737, 10.584], [-4.975, -6.759, 10.628], [-11.996, -6.758, 10.628], [-4.976, -0.719, 10.626], [-7.066, -0.756, 10.885], [-7.065, -6.793, 10.89], [-7.066, 5.287, 10.884], [-10.593, -2.278, 10.938], [-10.594, -8.316, 10.928], [-3.569, -2.271, 10.938], [-9.146, -0.743, 11.121], [-9.143, -6.785, 11.132], [-2.125, -0.742, 11.117], [-9.148, -3.793, 11.173], [-9.145, -9.824, 11.169], [-9.142, 2.255, 11.174], [-6.966, -8.327, 12.345], [-6.971, 3.75, 12.335], [-6.967, -2.297, 12.332], [-6.927, -11.386, 12.392], [-6.937, 0.695, 12.383], [-6.93, -5.346, 12.404], [-9.01, -5.337, 12.651], [-1.99, 0.711, 12.633], [-9.014, 0.71, 12.64], [-12.535, -3.794, 12.663], [-5.525, 2.252, 12.655], [-5.517, -3.79, 12.634], [-11.097, -5.345, 12.841], [-4.078, 0.709, 12.829], [-4.08, -5.337, 12.844], [-11.044, -2.339, 12.983], [-11.05, -8.37, 12.962], [-4.024, -2.33, 12.989], [-8.825, -3.647, 13.89], [-8.818, -9.695, 13.886], [-8.865, 2.393, 13.905], [-8.934, -0.823, 14.03], [-8.942, -6.87, 14.052], [-1.923, -0.819, 14.029], [-10.941, -0.695, 14.38], [-10.949, -6.715, 14.392], [-3.94, -0.668, 14.371], [-7.397, -2.232, 14.482], [-7.416, -8.274, 14.526], [-7.423, 3.81, 14.477], [-5.943, -6.786, 14.489], [-12.962, -6.783, 14.489], [-5.95, -0.723, 14.491], [-6.053, -9.776, 14.613], [-6.074, 2.287, 14.611], [-5.995, -3.708, 14.608], [-15.324, -5.252, 16.341], [-20.89, -2.224, 17.196], [-17.718, -2.856, 15.97], [-17.437, -8.43, 16.303], [-15.14, -11.267, 16.297], [-19.01, -5.48, 17.056], [-18.61, -11.368, 16.788], [-20.734, -8.305, 17.204], [-20.492, -14.096, 17.277], [-17.501, -14.802, 16.16], [-21.988, -11.222, 16.241], [-19.208, -17.383, 16.967], [-23.756, -12.96, 17.895], [-17.448, -6.271, 19.702], [-14.304, -7.626, 20.18], [-18.174, -3.078, 19.932], [-20.087, -8.058, 20.253], [-16.959, -9.527, 19.566], [-20.952, -4.939, 19.824], [-19.582, -11.342, 20.024], [-16.407, -12.869, 18.734], [-22.025, -13.536, 20.274], [-18.748, -14.596, 20.006], [-22.705, -10.145, 19.524], [-21.813, -16.53, 19.312], [-18.715, -17.795, 20.119], [-15.589, -6.499, 22.881], [-19.368, -1.853, 22.881], [-16.128, -3.247, 22.881], [-18.288, -8.358, 22.881], [-15.049, -9.752, 22.881], [-18.828, -5.106, 22.881], [-17.748, -11.61, 22.881], [-21.528, -6.964, 22.881], [-20.448, -13.468, 22.881], [-17.208, -14.862, 22.881], [-20.988, -10.216, 22.881], [-19.908, -16.721, 22.881], [-23.688, -12.075, 22.881], [-16.848, -4.951, 25.639], [-13.609, -6.344, 25.639], [-17.388, -1.698, 25.639], [-19.548, -6.809, 25.639], [-16.308, -8.203, 25.639], [-20.088, -3.557, 25.639], [-19.008, -10.061, 25.639], [-15.769, -11.455, 25.639], [-21.708, -11.92, 25.639], [-18.468, -13.314, 25.639], [-22.248, -8.668, 25.639], [-21.168, -15.172, 25.639], [-17.928, -16.566, 25.639]]}, "notes_on_the_results": {"warnings": ["The first layer's atoms have moved sideways against one another by 1.1 Å in rms, so that layer has turned or rearranged under the rest of the film, and the results are for that structure.", "The interface on the other reconstruction lies within 0.1 J/m² of this one, which is too near to tell which would form. It has a height of 2.24 Å.", "The film lies on a reconstruction that, when bare, is 0.17 J/m² above the other. The work to part assumes that the face has time to rebuild as it's bared, and would be 1.92 J/m² if it hadn't.", "The face's reconstructions come from short searches, so the film or the bare face may prefer yet another.", "In every placing that PET-MAD tried, some atom left its layer, so this interface is not abrupt.", "To fit the cell, the film's area is changed by over 5%, and the work to part is that strained film's."], "why_null": "work_to_part_by_PET_MAD_J_per_m2 and given_back_as_sides_relax_J_per_m2 weren't calculated for the slabs that give the work to part. Values of work_of_adhesion_J_per_m2 and contact_angle_degrees that aren't known to be sound are left out."}, "run_times": ["search of a film's placings with PET-MAD (160 atoms): 157 s on 16 vCPUs (AMD EPYC).", "r²SCAN+rVV10 relaxation of a slab, 5 runs (52 to 160 atoms): 38 to 653 s each on 16 vCPUs (AMD EPYC).", "r²SCAN+rVV10 single point of a bare slab, 2 runs (108 atoms): 55 to 98 s each on 16 vCPUs (AMD EPYC, Intel Xeon).", "r²SCAN+rVV10 single point of a bare film in the DFT code, 2 runs (52 atoms): 19 to 22 s each on 16 vCPUs (AMD EPYC).", "r²SCAN+rVV10 single point of a joined cell, 2 runs (160 atoms): 101 to 105 s each on 16 vCPUs (AMD EPYC).", "search of a film's placings with PET-MAD (160 atoms): 111 s on 16 vCPUs (AMD EPYC).", "r²SCAN+rVV10 relaxation of a joined cell (160 atoms): 309 s on 16 vCPUs (AMD EPYC).", "r²SCAN+rVV10 relaxation of a bare slab, 2 runs (108 atoms): 266 to 509 s each on 16 vCPUs (Intel Xeon).", "r²SCAN+rVV10 relaxation of a bare film in the DFT code, 2 runs (52 atoms): 147 to 216 s each on 16 vCPUs (Intel Xeon)."]}